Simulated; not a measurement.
{"formula": "Na3Bi2ScSe6", "space_group": "C2/m", "property": "spin–orbit splittings at the band edges", "method": {"name": "r²SCAN with spin–orbit coupling", "program": "dft", "known_error": "In our tests on 11 semiconductors with no atom heavier than tellurium, r²SCAN's split-off energies were typically 5% under the measured ones (in Carrier and Wei, arXiv:cond-mat/0403409), while its gaps are usually too narrow, and its spin splittings have had only one test against measurement (Sakano et al., arXiv:1205.3005)."}, "notes": ["The bands, and so the gap, were made self-consistent with spin–orbit coupling, with no atom moved.", "The crystal has an inversion, which with time reversal keeps every level twofold, so no band's spins are split.", "Coordinates of k are in the reciprocal axes of the conventional cell.", "The remaining notes are on the crystal's structure and ground state.", "Without spin–orbit coupling, the gap in r²SCAN+rVV10 of a compound of Pb, Bi or Po can be far wider than the real one, as it is in PbTe and Bi₂Te₃.", "With spin–orbit coupling a gap in r²SCAN+rVV10 is usually too narrow, so it needn't be nearer the real one than the gap without."], "values": {"r²SCAN_gap_without_the_coupling_eV": 1.96, "r²SCAN_gap_with_the_coupling_eV": 1.39, "valence_top_at": "zone-boundary point k = (0, 1, 0)", "conduction_bottom_at": "near k = (0, 0, 0.33)", "valence_spin_splitting_meV": 0, "valence_spin_splitting_coefficient_α_eV_Å": 0, "conduction_spin_splitting_meV": 0, "conduction_spin_splitting_coefficient_α_eV_Å": 0}, "structure": {"cell": {"a": 7.114, "b": 12.331, "c": 7.287, "beta": 109.09}, "sites": [["Na", "2a", 0, 0, 0], ["Na", "4g", 0, 0.3252, 0], ["Bi", "4h", 0, 0.1654, 0.5], ["Sc", "2d", 0, 0.5, 0.5], ["Se", "4i", 0.2646, 0, 0.7342], ["Se", "8j", 0.2349, 0.3429, 0.733]], "relaxed_in": "r²SCAN+rVV10", "starting_structure": "a calculated one from the Alexandria database"}, "ground_state": {"method": "r²SCAN+rVV10", "program": "dft", "energy_above_hull_meV_per_atom": 9, "magnetic_order": "none"}, "notes_on_the_results": {"notes": ["Without the coupling, neither edge is a threefold level that lies clear of the other bands, so no split-off energy is given."]}, "run_times": {"this_property": ["r²SCAN single point, 2 runs (12 atoms): 12 s (36 k-points) and 38 s (135 k-points) on 4 vCPUs (Intel Xeon).", "r²SCAN single point with band energies (12 atoms, 36 k-points, bands at 80 k-points): 6 s on 16 vCPUs (AMD EPYC).", "r²SCAN single point with band energies (12 atoms, 36 k-points, bands at 23 k-points): 19 s on 4 vCPUs (Intel Xeon).", "r²SCAN+SOC single point with band energies (12 atoms, 36 k-points, with a search for the band edges over many further k-points): 11 s on 16 vCPUs (AMD EPYC).", "Together these used 9.1 vCPU-minutes."]}}